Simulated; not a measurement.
{"formula": "LiAmCl4", "space_group": "I4_1/a", "property": "band gap", "method": {"name": "HSE06, without phonons or spin–orbit coupling", "program": "our DFT code", "known_error": "We have no test on such magnets, and in our tests on four magnetic dioxides of actinides HSE06 missed the measured gap by 0.3 eV on average."}, "notes": ["With americium this gap may depend on the code: in our one test, of its diiodide, VASP's was 0.4 eV narrower than our DFT code's.", "HSE06 with spin–orbit coupling isn't set up here for magnets.", "Spin–orbit coupling, which is left out, splits a partly filled f shell, and may change this gap markedly.", "The remaining notes are on the crystal's structure and ground state.", "Nearly all the compounds of Am from which the hull is built are copies of like elements' compounds, so a missing competing phase is likelier than usual.", "A partly filled 5f shell has several states in r²SCAN, and a calculation can end in one that is up to 0.1 eV per atom above the lowest, with another gap and another ranking of the magnetic orders. In our tests against measurement, r²SCAN bound trivalent americium too weakly, by about 0.8 eV for each Am atom, and tetravalent by 0.4. So it can make americium divalent where it really isn't.", "The ground state's moments on americium are the spins alone, without the orbital moments that spin–orbit coupling brings. In trivalent americium, the usual kind, the orbital moment cancels the spin, so americium may really have no moment.", "r²SCAN puts the filled 5f levels of americium too high and the empty ones too low, so the real gap may be much wider than r²SCAN's, as it was by 1.5 to 2 eV in our tests of three dioxides.", "The ground state's two gaps alone don't show whether spin–orbit coupling has inverted the bands.", "r²SCAN can choose the wrong magnetic order, or give one to a crystal that really has none."], "caution": "The crystal's structure or ground state is in some doubt; see the notes after the results.", "values": {"band_gap_eV": 2.94, "gap_type": "direct", "valence_top_at": "Γ", "conduction_bottom_at": "Γ", "least_direct_gap_eV": 2.94, "band_gap_with_spin_orbit_eV": null}, "structure": {"origin_choice": 2, "cell": {"a": 6.509, "c": 13.377}, "sites": [["Li", "4a", 0, 0.25, 0.125], ["Am", "4b", 0, 0.25, 0.625], ["Cl", "16f", 0.1738, 0.0243, 0.79]], "relaxed_in": "r²SCAN", "starting_structure": "a guess, made by putting other elements into another crystal's structure, with its cell estimated from like compounds, by learned potentials and a fit to DFT's volumes"}, "ground_state": {"method": "r²SCAN", "program": "our DFT code", "energy_above_hull_meV_per_atom": 0, "band_gap_eV": 0.62, "band_gap_with_spin_orbit_eV": 0.32, "magnetic_order": "ferromagnetic", "kind_of_order_is_decided_in_this_method": false}, "notes_on_the_results": {"notes": ["Both edges belong to the majority spin.", "The remaining notes are on the crystal's structure and ground state.", "The magnetic order is undecided, since the lowest states are too close to rank with confidence.", "The gap depends on the order: in r²SCAN and on the same k-points, another state, with opposed spins and no net moment, has a gap that is 0.18 eV wider."]}, "run_times": {"this_property": ["Our DFT code, HSE06 single point with band energies, 2 runs (12 atoms, 32 k-points, bands at 2 k-points, spin-polarised): 1.7 to 1.9 min each on 16 vCPUs (Intel Xeon).", "Our DFT code, PBEsol+U single point, 2 runs (12 atoms, 16 k-points, spin-polarised): 8 to 17 s each on 4 vCPUs (Intel Xeon).", "Our DFT code, PBEsol+U search for the lowest filling of the orbitals (12 atoms, 16 k-points, spin-polarised, light settings): 50 s on 4 vCPUs (Intel Xeon).", "Together these used 63 vCPU-minutes."]}}